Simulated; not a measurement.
{"formula": "CaZr2TeO8", "space_group": "Cmmm", "property": "point defect", "of": {"defect": "Ho on Ca's site"}, "method": {"name": "r²SCAN supercell at one k-point, searched from several starting structures in PBEsol, corrected for its size, and set against HSE06's band edges, with the 4f electrons of Ho held in the core, as many as Ho³⁺ has", "program": "VASP 6.6.1, with our DFT code for the band edges and the permittivity, and pydefect 0.10.1 for the correction", "known_error": "This sort of defect wasn't checked systematically, but donors' levels deeper than 0.1 eV were 0.4 eV from measured ones on average, and anion vacancies' 0.6 eV; any level at which the 4f shell of Ho gains or loses an electron is missing, and so is any charge that needs one; formation energies were 0.5 eV off for Schottky and Frenkel pairs, nearly all in halides, and a like calculation of neutral oxygen vacancies was 0.8 eV off."}, "notes": ["Charges from +1 to −1 were calculated, in a supercell of 48 atoms whose images lie 9.5 Å apart. There, at one mean-value k-point, away from Γ, VASP relaxed eleven defect structures with PBEsol, and then, with r²SCAN, the best at each charge that the defect held. A relaxation stops, often at its first step in the second functional, once it is predicted to gain under 4 meV more in the first or 8 meV in the second, and that gain is counted. One that runs out of steps may have up to 50 meV left. The size correction (after Kumagai and Oba) uses a static permittivity of 15.9 to 19.2 by axis.", "The 4f electrons of Ho are held in the core, so any band edge, level or trapping that they would bring is left out.", "The remaining notes are on the crystal's structure and ground state.", "The gap in r²SCAN is typically 20 to 30% too narrow, by our tests."], "caution": "Some of these results are doubtful; see the notes after them.", "structure": {"cell": {"a": 6.759, "b": 6.889, "c": 6.605}, "sites": [["Ca", "2a", 0, 0, 0], ["Zr", "4l", 0, 0.5, 0.2442], ["Te", "2d", 0, 0, 0.5], ["O", "4i", 0, 0.3204, 0], ["O", "4j", 0, 0.285, 0.5], ["O", "8o", 0.195, 0, 0.2894]], "relaxed_in": "r²SCAN", "starting_structure": "a calculated one from the Alexandria database"}, "values": {"host_band_gap_eV": 3.94, "stable_charges": null, "transition_levels": [{"charges": "+1/0", "above_valence_band_eV": null, "below_conduction_band_eV": null}, {"charges": "0/-1", "above_valence_band_eV": null, "below_conduction_band_eV": null}], "formation_energy_with_fermi_level_at_valence_band_top_eV": {"+1": -2.06, "0": null, "-1": 4.24}, "formation_energy_with_fermi_level_in_mid_gap_eV": -0.09, "growth_for_these_energies": {"favours_the_defect": "most", "chemical_potentials_from_elements_at_0_K_eV": {"Ho": -8.85, "Ca": -6.3}, "in_equilibrium_with": ["the phases into which the crystal would decompose, in its place", "O₂ gas at 1000 K and 1 bar", "solid ZrO₂ from the Materials Project", "solid CaZrTeO₆ from our own calculations", "solid CaTe₂O₅ from the Materials Project", "solid Ho₂TeO₆ from the Materials Project"]}, "unpaired_electrons_outside_4f_shells": {"+1": 0, "0": 1, "-1": 0}}, "ground_state": {"method": "r²SCAN", "program": "our DFT code", "energy_above_hull_meV_per_atom": 63, "magnetic_order": "none"}, "notes_on_the_results": {"notes": ["Aligned by the mean electrostatic potential, HSE06's valence-band top lies 0.80 eV below r²SCAN's, and its conduction-band bottom 0.34 eV above r²SCAN's, whose gap is 2.80 eV with the supercell's settings. These values leave out spin–orbit coupling, which hardly changes the ground state's gap. Unless it is said below, a deep level stays put while those edges move, so its depth changes by that edge's shift.", "The charges' crossing (+1/−1) lies 3.15 eV above the valence-band top.", "At a charge of +1, it has 6 O at 2.18 to 2.28 Å, where Ca had 6 O at 2.21 to 2.32 Å. At a charge of −1, it has 6 O at 2.15 to 2.30 Å, where Ca had 6 O at 2.21 to 2.32 Å. At a charge of 0 the defect has the localised electron. 26% of its orbital is on one Te, with 54% in all on six O nearby. The Te's 6 bonds to O, of 1.90 to 1.95 Å, lengthen by between 0.07 and 0.13 Å.", "These energies put the crystal 63 meV per atom above its competing phases of other formulas, so it is taken as level with them, which narrows the chemical potentials' range or fixes them.", "The following capture's numbers are only for information, and aren't settled, since the energy of one of its two charges isn't. At a charge of 0 the defect can capture a hole from the valence-band top, which frees 3.00 eV. The atoms then move, by 1.2 amu^½ Å in mass-weighted distance, and give 1.39 eV to phonons, so the emission peaks at 1.61 eV. Of that relaxation, 0.45 eV is the correction for the cell's size, mostly for the ions' polarisation beyond it. The motion and its forces are only those within the cell. By the forces that set off that motion, the phonons' mean energy is 79 meV, and so the Huang–Rhys factor is 18. That makes the band 0.78 eV wide at half its height in the cold, and 0.82 eV at 300 K. The two states' parabolas cross 0.46 eV up, which is the classical barrier to capture without light. Any error in HSE06's gap passes into these energies.", "At a charge of 0 the electron is loosely trapped. In our tests such ones came out up to 1.1 eV deeper than in HSE06, so that charge's energy and levels aren't settled.", "These numbers aren't settled, and are only for information. The charges that came out stable are +1, 0 and −1. With the Fermi level at the valence-band top, the formation energy came out at 0.94 eV at a charge of 0. A localised carrier's energy is from an orbital of the distorted cell without it, and moves with its band edge from r²SCAN to HSE06. Counted from the valence-band top, the runs put the level (+1/0) at 3.00 eV and the level (0/−1) at 3.30 eV.", "O₂ is taken as no richer than at 1000 K and 1 bar, and all else is at 0 K. With the Fermi level less than 2.06 eV above the valence-band top its energy is below zero, so it would form until it had pushed the Fermi level back. No growth is in equilibrium with so unstable a crystal. Its own atoms' chemical potentials are on average 0.06 eV higher than those that are used, and one element's may be many times that, which would shift the formation energies, but not the levels.", "Only the nearest neighbours are listed, so longer bonds may be left out. HSE06 often makes so wide a gap too narrow, by a few tenths of an eV or, in the widest, by over 2 eV, so levels may lie further from one edge or both than is given, and one just inside the true gap may be missed. The edges' error also passes into the formation energies of charged states, and of those with a shallow or localised carrier."]}, "run_times": {"this_property": ["Our DFT code, r²SCAN single point (12 atoms, 72 k-points): 8 s on 4 vCPUs (Intel Xeon).", "Our DFT code, HSE06 single point (12 atoms, 64 k-points): 36 s on 16 vCPUs (Intel Xeon).", "Our DFT code, r²SCAN single point with band energies (12 atoms, 108 k-points, bands at 4 k-points): 10 s on 4 vCPUs (Intel Xeon).", "Our DFT code, r²SCAN DFPT Γ-point phonons, permittivity and Born charges with their ground state (12 atoms, 72 k-points, further k-points of its own for the field's response): 27 s on 16 vCPUs (AMD EPYC).", "pydefect, finite-size charge corrections, 16 runs: 2 to 3 s each on 4 vCPUs, summing to 39 s.", "Its runs, timed or not, include those on the perfect crystal, and any on an element, but not those behind its hull of competing phases."]}}